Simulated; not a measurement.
{"step": "TaH(CH3)3Cl* → Ta(CH3)3Cl* + H*", "face": "Al₃Ta(110)", "about": "Part of a network of reactions for the thermal atomic layer deposition of Al3Ta on itself. The slab was cut from the crystal at rev-vdW-DF2's lattice (a = 3.846, c = 8.550 Å), and is 8.1 Å thick, with its lowest 57% of atoms held and Al outermost. In rev-vdW-DF2 it had the lowest surface energy of 23 endings of 9 low-index faces that aren't polar, each in its smallest cell, at chemical potentials midway between those of the film's equilibria with its two neighbouring solids. In rev-vdW-DF2's tests of this slab with Cl, CO and an adatom, a finer k-mesh than the energies' moved an energy of adsorption by up to 0.01 eV (0.7%), a wider cell (where the site was the same) by 0.01 eV (0.6%), and more held layers by 0.04 eV (2.3%), where the percentages are of those energies' mean size.", "method": "Plane-wave PAW DFT in our DFT code. rev-vdW-DF2 made the structures and vibrations, from starts that learned potentials proposed, and r²SCAN+rVV10, optB88-vdW and RPBE are single points on those structures. optB88-vdW is close kin to rev-vdW-DF2, so their agreement shows little, and RPBE has no dispersion, so it binds large fragments too weakly. A star marks what is adsorbed. Each fragment is alone in its cell on a clean face, where a film that grows is crowded and rough. Energies are electronic, with no zero-point energy unless they say so. The slab is Al66Ta18, with its lowest 48 atoms held, in a cell of 1.40 nm² by 25 Å, with a dipole correction. Its k-mesh is 2×2 shifted for structures and 3×3 for energies, which are extrapolated from a Gaussian smearing of 0.2 eV. Each energy had a search for lower electronic states. rev-vdW-DF2's also tested for a magnet, and the other methods have spin only where it found one. Wavenumbers are with the slab held still, so by the reduced mass the stretch of a bond to one of its atoms is too low, by up to about half where that atom is much the lighter. Reactants and products are each at their lowest found, and apart, from runs that aren't among those timed here. Atoms count as bonded within 1.22 times the sum of their covalent radii plus 0.1 Å, and hollows of different stacking aren't told apart.", "search": "The learned potential PET-MAD began 18 scans and 40 guesses with the bonds half made, and refined the lowest, which it also tried at 24 other places. Another learned potential climbed from 32 copies of the lowest tops. DFT tried 4 of the lowest paths, and a lower one may exist. Moves between sites and conformers are taken to be faster than the step. One calculator jumped between all these structures, which is the likely cause of any warning on its trajectory's energy.", "known_errors": ["Against 15 barriers of small molecules on Ru, Rh, Ir and NiAl, derived from measurements (three are those of functionals that match molecular beams, one of them RPBE), the mean absolute error was 0.41 eV (46% of the mean size) in rev-vdW-DF2, 0.50 (55%) in r²SCAN+rVV10, 0.35 (39%) in optB88-vdW and 0.16 (18%) in RPBE. On average rev-vdW-DF2 put the 7 from the gas 0.56 eV (77%) too low, the 5 splittings on the surface 0.29 eV (31%) too low and the 3 recombinations 0.28 eV (22%) too high. In rev-vdW-DF2, 29 differences between them of over 0.2 eV (0.87 on average) were 58% off, and 86% had the right sign. So rev-vdW-DF2 missed our pass mark (0.2 eV and 25%, with differences under 50% off and 85% right in sign). RPBE met it. Trends between faces are barely tested. No measured case had a halogen, a precursor or a large ligand, or was on Mo or a silicide.", "In all 26 whole reactions that were checked against tabulated enthalpies (of metal halides, carbonyls and RuO₄), all four methods put the way from the gaseous precursor to the film too far uphill, by a mean 1.6 to 1.9 eV a molecule (47% to 57% of the mean size). Their spread doesn't show this error, and how it's shared among the steps is unknown.", "A random 162 steps were searched again on PET-MAD alone, about three times as hard and from another seed. In rev-vdW-DF2 its top was over 0.1 eV lower (about 14% of a typical barrier) in 24, and that much higher in 11. Only 10 of the lower ones were converged saddles that lead to the products, and those were at most 0.5 eV lower.", "As a test of the program alone, VASP made r²SCAN+rVV10 single points on the same structures for 1099 steps of smaller fragments without spin. Its barriers differed from our DFT code's by a mean 0.004 eV (0.6% of their mean size), and by at most 0.03."], "outcome": "The top is a saddle that was converged on DFT's forces, with a negative curvature along its mode. DFT relaxations from its two sides gave the structures before and after it. Those could stop at 0.05 eV/Å, so either may be a shelf and no true minimum.", "top_above_the_reactants_eV": {"rev-vdW-DF2": 0.57, "r²SCAN+rVV10": 0.59, "optB88-vdW": 0.58, "RPBE": 0.54, "range": "0.05 eV, 9% of their mean size (0.02 eV without RPBE)"}, "reaction_energy_eV": {"rev-vdW-DF2": 0.2, "r²SCAN+rVV10": 0.25, "optB88-vdW": 0.21, "RPBE": 0.13, "range": "0.12 eV, 61% of their mean size (0.05 eV without RPBE)", "signs": "agree"}, "rates": {"about": "By transition-state theory, at kT/h over the highest in free energy of the top and the two sides, with no tunnelling, diffusion or count of equivalent paths. Where two fragments meet, a constant is per site, and is to be multiplied by both coverages. The adsorbate's atoms vibrate harmonically on a rigid slab, with imaginary modes and those under 50 cm⁻¹ raised to that, which understates the entropy of what is loosely bound.", "°C": [200, 300, 400], "forward": {"rev-vdW-DF2_zero_point_change_to_the_top_eV": -0.09, "rev-vdW-DF2_prefactor_over_the_top_at_300_°C_per_s": "9.6e+12", "log10_rate_constant_per_s": {"rev-vdW-DF2": [7.7, 8.7, 9.4], "r²SCAN+rVV10": [7.6, 8.6, 9.3], "optB88-vdW": [7.6, 8.6, 9.3], "RPBE": [8.1, 9.0, 9.7], "range": [0.5, 0.4, 0.4], "range_without_RPBE": [0.1, 0.1, 0.1]}}, "backward": {"rev-vdW-DF2_zero_point_change_to_the_top_eV": 0.01, "rev-vdW-DF2_prefactor_over_the_top_at_300_°C_per_s": "6.3e+12", "log10_rate_constant_per_s": {"rev-vdW-DF2": [8.6, 9.3, 9.9], "r²SCAN+rVV10": [9.0, 9.7, 10.2], "optB88-vdW": [8.7, 9.4, 10.0], "RPBE": [8.3, 9.1, 9.7], "range": [0.7, 0.6, 0.5], "range_without_RPBE": [0.4, 0.4, 0.3]}}}, "in_rev-vdW-DF2": {"apart": {"TaH(CH3)3Cl*": "Ta to 4 Al and 1 Ta; C to 1 Al (×2); Cl to 1 Al; H to 1 Al", "Ta(CH3)3Cl*": "Ta to 4 Al and 1 Ta; C to 1 Al (×3); Cl to 1 Al", "H*": "H to 2 Al"}, "along_the_path": {"before": {"eV_against_the_top_on_the_structures_mesh": -0.56, "parting_Ta1–H15_Å": 1.84, "bonded": "Ta to 4 Al and 1 Ta; C to 1 Al (×2); Cl to 1 Al; H to 1 Al"}, "top": {"eV_against_the_top_on_the_structures_mesh": 0.0, "parting_Ta1–H15_Å": 2.65, "bonded": "Ta to 4 Al and 1 Ta; C to 1 Al (×2); Cl to 1 Al; H to 2 Al"}, "after": {"eV_against_the_top_on_the_structures_mesh": -0.16, "parting_Ta1–H15_Å": 3.28, "bonded": "Ta to 4 Al and 1 Ta; C to 1 Al (×3); Cl to 1 Al; H to 3 Al"}}, "at_the_top": {"bonds_to_the_slab_Å": {"Ta1–Ta(s)": [2.7], "Ta1–Al(s)": [2.87, 2.87, 2.96, 3.03], "C2–Al(s)": [2.28], "C6–Al(s)": [2.15], "Cl14–Al(s)": [2.42], "H15–Al(s)": [1.7, 1.88]}, "own_bonds_Å": {"Ta1–C2": 2.32, "Ta1–C6": 2.46, "Ta1–C10": 2.23, "Ta1–Cl14": 2.53}, "bader_charge_e": -2.2, "bader_charges_e": {"Ta1": 1.17, "C2": -0.66, "C6": -0.7, "C10": -0.48, "Cl14": -0.75}, "work_function_eV": {"clean": 4.01, "with_it": 3.77}, "d_band_centre_of_the_bonded_atoms_when_clean_eV": 0.47, "largest_move_of_a_slab_atom_Å": 0.18, "wavenumbers_cm-1": "374i 60 74 86 118 145 153 174 195 206 236 246 254 299 323 342 374 393 450 514 539 572 659 682 691 932 1175 1206 1212 1352 1355 1372 1385 1393 1398 1484 2812 2850 2884 2894 2929 2938 2977 3001 3007", "structure_Å": "Ta1 0.00 0.00 1.50; C2 -1.59 1.45 2.36; H3 -1.77 2.55 2.36; H4 -0.95 1.33 3.27; H5 -2.56 0.97 2.58; C6 1.28 -1.94 2.29; H7 1.03 -3.02 2.33; H8 0.73 -1.54 3.16; H9 2.35 -1.82 2.52; C10 1.81 0.87 2.48; H11 2.77 0.41 2.20; H12 1.61 0.55 3.53; H13 1.96 1.96 2.53; Cl14 -1.76 -1.60 2.37; H15 0.13 2.61 1.09; Ta(s) -0.08 -0.02 -1.20; Al(s) 1.30 -2.17 0.15; Al(s) -1.43 2.11 0.18; Al(s) -1.51 -2.19 0.04; Al(s) 1.36 2.16 0.02"}}, "run_times": ["a search for a fragment's poses with the learned potential PET-MAD (99 atoms): 977 s on 16 vCPUs (AMD EPYC).", "a search for a step's saddles with the learned potential PET-MAD (99 atoms): 701 s on 16 vCPUs (AMD EPYC).", "rev-vdW-DF2 search for a saddle and its ends in our DFT code, with the learned potential PET-MAD choosing the steps, 2 runs (99 atoms): 741 to 915 s each on 16 vCPUs (AMD EPYC, Intel Xeon).", "rev-vdW-DF2 relaxation of a slab in our DFT code (84 atoms): 35 s on 16 vCPUs (AMD EPYC).", "rev-vdW-DF2 single point on a slab in our DFT code, with a search for lower electronic states, 3 runs (84 to 99 atoms): 18 to 240 s each on 16 vCPUs (AMD EPYC).", "r²SCAN+rVV10 single point on a slab in our DFT code, with a search for lower electronic states, 2 runs (84 to 99 atoms): 126 to 1,169 s each on 16 vCPUs (AMD EPYC, Intel Xeon).", "optB88-vdW single point on a slab in our DFT code, with a search for lower electronic states, 2 runs (84 to 99 atoms): 29 to 110 s each on 16 vCPUs (AMD EPYC).", "RPBE single point on a slab in our DFT code, with a search for lower electronic states, 2 runs (84 to 99 atoms): 28 to 80 s each on 16 vCPUs (AMD EPYC, Intel Xeon).", "searches for saddles and their ends with a learned potential, and not DFT (99 atoms): 26 s on one shared H100.", "rev-vdW-DF2 force constants of an adsorbate by finite differences in our DFT code, 3 runs (99 atoms): 469 to 1,160 s each on 16 vCPUs (AMD EPYC, Intel Xeon)."]}